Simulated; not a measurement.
{"formula": "BaIr2P2", "space_group": "I4/mmm", "property": "phonon-limited electrical resistivity", "method": {"name": "Harmonic phonons and their coupling to the electrons by linear response in PBEsol, with spin–orbit coupling, and then the Boltzmann equation, whose result our own script scales to the converged plasma energy", "program": "dft", "known_error": "In our tests on 16 heavy metals it gave 0.6 to 1.3 times the measured resistivities, and typically 0.85 times."}, "notes": ["The mesh of phonons stands for a supercell 11 Å wide. The electrons' smearing of 0.4 eV, with which the phonons were calculated, can hide a weak charge-density wave. For the sums over the Fermi surface, the phonons and their coupling were interpolated onto a much denser mesh.", "The resistivity that is given without an axis is the inverse of the conductivity's mean over directions, the mean free path is a mean too, and the plasma energy a root mean square.", "In our tests on 19 superconductors, which were without spin–orbit coupling, λ in PBEsol missed the value inferred from experiment by a factor of 1.4 on average.", "It's in PBEsol since we don't run r²SCAN's linear response with spin–orbit coupling.", "The remaining notes are on the crystal's structure and ground state.", "A real form can lie above another if it is made at high pressure or temperature. DFT can also misrank two forms, as r²SCAN puts rutile above anatase, and hcp Co above bcc."], "caution": "Some of these results are doubtful; see the notes after them.", "structure": {"cell": {"a": 3.958, "c": 12.758}, "sites": [["Ba", "2a", 0, 0, 0], ["Ir", "4d", 0, 0.5, 0.25], ["P", "4e", 0, 0, 0.3504]], "relaxed_in": "r²SCAN", "starting_structure": "a measured one from the Crystallography Open Database"}, "values": {"resistivity_300K_microohm_cm": 41, "resistivity_by_axis_300K_microohm_cm": {"a": 40, "c": 43}, "resistivity_rise_300K_percent_per_K": 0.37, "resistivity_77K_microohm_cm": 6.8, "resistivity_of_8nm_wire_along_best_of_three_axes_300K_microohm_cm": 57, "current_weighted_mean_free_path_300K_nm": 3.9, "drude_lifetime_300K_fs": 7.2, "electronic_thermal_conductivity_by_wiedemann_franz_300K_W_per_m_K": 18, "plasma_energy_eV": 4.1, "plasma_energy_by_axis_eV": {"a": 4.1, "c": 4.0}, "root_mean_square_fermi_speed_1e6_m_per_s": 0.48, "states_of_both_spins_at_fermi_level_per_eV_per_atom": 0.53, "electron_phonon_coupling_lambda": 0.58, "transport_electron_phonon_coupling": 0.61, "phonon_energy_below_which_half_of_the_transport_coupling_lies_meV": 12, "phonon_energy_below_which_half_of_the_resistivity_at_77K_lies_meV": 9.5}, "ground_state": {"method": "r²SCAN", "program": "dft", "energy_above_hull_meV_per_atom": 28, "magnetic_order": "none"}, "notes_on_the_results": {"notes": ["The values aren't for the structure given, but for the one to which it relaxes again in PBEsol without spin–orbit coupling, where its volume is 2.9% smaller.", "The density of states is averaged over much less than 0.1 eV, and a mean over that range differs from it.", "In μΩ cm, the resistivity is 1207 times the transport coupling, λ_tr, over the square of the plasma energy in eV, times 0.94 for how fully 300 K excites the phonons, and times 0.98 for the rest: the current favours the states that scatter least, and the bands change within kT of the Fermi level. The rise with temperature and the value at 77 K are by Ziman's formula, which at 77 K lay 10 to 80% above the full Boltzmann equation in our tests.", "The wire is a square one along a, the best of three directions at right angles, whose walls scatter every electron diffusely. Wires in other directions may differ: in our two tests on cubic metals, they gave up to 7% more in NiAl, and about twice as much in ReO₃.", "The mean free path isn't scaled to the converged plasma energy, and its convergence with the mesh for the Fermi surface wasn't checked. With an eighth of the points on the mesh for the Fermi surface, the resistivity comes out within 1%, and the wire's differs by under 1%. The full mesh's density of states is within 3% of the converged one. The phonons' own mesh wasn't refined. At q = (0.5, 0, 0.5) in the reciprocal axes of the cell that is given, where a distortion would double the primitive cell, the phonons are merely interpolated, so an instability there could be missed.", "The remaining notes are on the crystal's structure and ground state.", "The crystal lies 28 meV per atom above another structure of this formula, one from Alexandria in space group C2/c."]}, "run_times": {"this_property": ["PBEsol single point, 2 runs (5 atoms): 2 s (100 k-points) and 7 s (972 k-points) on 4 vCPUs (Intel Xeon 6975P-C).", "PBEsol relaxation (5 atoms, 400 k-points, 5 steps): 7 s on 4 vCPUs (AMD EPYC 9R45).", "PBEsol+SOC DFPT electron–phonon coupling with its ground state, Boltzmann resistivity and Eliashberg equations (5 atoms, 432 k-points, 16-point q-mesh, 8,192-point fine k- and q-mesh): 1.9 h on 60 vCPUs (AMD EPYC).", "Together these used 112 vCPU-hours."]}}